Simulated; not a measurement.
{"formula": "Sc2RhSi2", "space_group": "P4/mbm", "property": "orbital make-up of the electronic states", "method": {"name": "r²SCAN, with Löwdin's projections of the states", "program": "our DFT code", "known_error": "In our tests on 61 crystals, our DFT code and VASP agreed within 0.05 eV on a centre and 1 point on a share nine times in ten, but another choice of orbitals often changes a share by 10 to 60% of itself, and typically moves a centre by 0.1 eV, or by 0.3 for an early metal's d and 0.7 for a metal's p."}, "notes": ["Our DFT code projects the states on free atoms' orbitals, made orthogonal by Löwdin's method, and our own script averages over energy, so counts and shares are approximate.", "A shell's centre is the mean energy of the middle 80% of its filled states, over all its element's atoms, and its marks are the means around their 10% and 90% points. Its count includes its share of the bonds, so a formally empty shell has one too.", "Energies are from the Fermi level, and states are counted down to −12 eV, or −17 for Sc 3d and Si 3p. A shell may have gaps between its marks, so its centre is a mean and needn't be a level. Weight in a distant band can pull a mark far out, and the centre too.", "Densities of states are of both spins, and are converged to about 5%, except beside narrow peaks and in dips. Those at the Fermi level are averaged over about 0.1 eV, so beside a steep edge they take in its tail.", "The rest of the states lies in shells that aren't named, such as most elements' outer s, or in no orbital, as between the atoms. Most metals' empty p shells aren't projected on, so their neighbours' counts and shares take in part of that weight.", "The d shell of Sc is wide enough to take in part of the neighbours' states, so its weight in the filled states and at the Fermi level can be too high."], "structure": {"cell": {"a": 6.316, "c": 4.151}, "sites": [["Sc", "4g", 0.1717, 0.6717, 0], ["Rh", "2b", 0, 0, 0.5], ["Si", "4h", 0.3648, 0.8648, 0.5]], "relaxed_in": "r²SCAN", "starting_structure": "a calculated one from the Alexandria database"}, "values": {"filled_shells": {"Sc 3d": {"electrons_per_atom": 1.9, "centre_eV": -2.02, "lower_mark_eV": -6.1, "upper_mark_eV": -0.2}, "Rh 4d": {"electrons_per_atom": 8.4, "centre_eV": -2.84, "lower_mark_eV": -4.8, "upper_mark_eV": -1.3}, "Si 3p": {"electrons_per_atom": 3.1, "centre_eV": -3.27, "lower_mark_eV": -6.4, "upper_mark_eV": -1.2}}, "states_at_the_fermi_level_per_eV_per_atom": 0.57, "mean_states_per_eV_per_atom_in_ranges_from_the_fermi_level": {"−1.5 to 0 eV": 0.52, "−0.3 to 0 eV": 0.56, "0 to 0.3 eV": 0.52, "0 to 1.5 eV": 0.44}, "shares_at_the_fermi_level_percent": {"Sc 3d": 63, "Rh 4d": 12, "Si 3p": 10, "the rest": 15}, "states_at_the_fermi_level_per_eV_per_atom_of_its_element": {"Sc 3d": 0.89, "Rh 4d": 0.36, "Si 3p": 0.14}}, "ground_state": {"method": "r²SCAN", "program": "our DFT code", "energy_above_hull_meV_per_atom": 20, "magnetic_order": "none"}, "notes_on_the_results": {"notes": ["Within 1.5 eV of the Fermi level the density of states, per eV and atom and averaged over about 0.1 eV, is highest (0.97) at the lower end of that range. Within 1.5 eV of the Fermi level it is lowest (0.21) at +1.25 eV."]}, "run_times": {"this_property": ["Our DFT code, r²SCAN single point with density of states (10 atoms, 324 k-points, 1,936-point k-mesh for the density of states): 9 s on 16 vCPUs (AMD EPYC)."]}}